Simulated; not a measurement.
{"formula": "Ca2VN3", "space_group": "C2/c", "property": "surface energy and band edges", "of": {"face": "(0 1 0)", "termination": "2 Ca, with 2 N at 0.41 Å beneath it as cut"}, "method": {"name": "r²SCAN on a slab, with HSE06 for the band edges that are marked so", "program": "dft", "known_error": "In our tests on ten faces, ionisation energies were on average 0.4 eV off in HSE06 and 0.8 in r²SCAN, and up to 1.1 and 1.7 too low (MgO), and seven faces' affinities 0.3 and 0.4 eV off on average, and up to 0.9 and 1.2; the surface energy is untested."}, "notes": ["The band edges are the crystal's own, and leave out the face's states in the gap.", "The cut breaks 18.6 Ca–N (2.42 to 2.80 Å) bonds per nm², for the two new faces together.", "The slab is bare and stoichiometric. A learned potential (PET-OMat) chose its cut and starting positions, from which r²SCAN relaxed it, with its middle held. A reconstruction may have been missed.", "The remaining notes are on the crystal's structure and ground state.", "The gap in r²SCAN is typically 20 to 30% too narrow, by our tests."], "caution": "Some of these results are doubtful; see the notes after them.", "values": {"surface_energy_J_per_m2": 0.95, "ionisation_energy_eV": 2.79, "electron_affinity_eV": 0.79, "ionisation_energy_hse06_eV": 3.11, "electron_affinity_hse06_eV": 0.38, "gap_at_face_eV": 1.87, "empty_surface_states_below_conduction_bottom_eV": 0.12, "tensile_surface_stress_averaged_over_directions_N_per_m": 1.0, "outer_atoms_move_out_from_slab_middle_A": {"Ca": -0.18}}, "structure": {"cell": {"a": 5.579, "b": 10.386, "c": 11.581, "beta": 92.18}, "sites": [["Ca", "8f", 0.2287, 0.1127, 0.4229], ["Ca", "8f", 0.2409, 0.2029, 0.8526], ["V", "8f", 0.2338, 0.4999, 0.8378], ["N", "4e", 0, 0.0061, 0.25], ["N", "4e", 0, 0.5879, 0.25], ["N", "8f", 0.1777, 0.3371, 0.371], ["N", "8f", 0.2163, 0.0924, 0.0381]], "relaxed_in": "r²SCAN", "starting_structure": "a measured one from the Crystallography Open Database", "slab": {"atoms": 72, "thickness_A": 15.6, "surface_cell": {"a": 5.58, "b": 11.58, "gamma": 87.8}}}, "ground_state": {"method": "r²SCAN", "program": "dft", "energy_above_hull_meV_per_atom": 0, "magnetic_order": "none"}, "notes_on_the_results": {"notes": ["The lowest of the face's empty states lies only 0.92 eV under the vacuum level, and so may reach well outside the face."]}, "run_times": {"this_property": ["The learned potential PET-OMat, first guess at the structure, which DFT may not use (24 atoms): 8 s on 4 vCPUs (AMD EPYC).", "The learned potential PET-OMat, screening and relaxations of candidate slabs, 3 runs (at most 128 atoms): from 50 s (1 face) to 9.4 min (18 faces) on 16 vCPUs (Intel Xeon), summing to 13 min.", "r²SCAN relaxation in a fixed cell, 5 runs (cell with vacuum): from 18 s (48 atoms, 6 k-points, 6 steps) to 2.9 min (168 atoms, 4 k-points, 6 steps) on 16 vCPUs, summing to 5.7 min.", "r²SCAN relaxation in a fixed cell (24 atoms, 9 k-points, cell with vacuum, 6 steps): 24 s on 4 vCPUs (Intel Xeon 6975P-C).", "r²SCAN single point, 6 runs: from 15 s (24 atoms, 9 k-points, cell with vacuum) to 45 s (48 atoms, 8 k-points, cell with vacuum) on 4 vCPUs, summing to 2.8 min.", "r²SCAN single point, 6 runs (cell with vacuum): from 15 s (48 atoms, 6 k-points) to 2.2 min (168 atoms, 4 k-points) on 16 vCPUs (AMD EPYC), summing to 4.8 min.", "r²SCAN single point with band energies, 3 runs (cell with vacuum): from 66 s (72 atoms, 8 k-points, bands at 22 k-points) to 3.3 min (168 atoms, 4 k-points, bands at 12 k-points) on 16 vCPUs (AMD EPYC), summing to 5.5 min.", "r²SCAN single point with band energies, 2 runs (24 atoms, bands at 1 k-point): 13 s (24 k-points) and 14 s (30 k-points) on 4 vCPUs (AMD EPYC).", "HSE06 single point with band energies (24 atoms, 30 k-points, bands at 5 k-points): 31 s on 16 vCPUs (AMD EPYC).", "HSE06 single point, 2 runs (cell with vacuum): 3.4 min (24 atoms, 9 k-points) and 11 min (48 atoms, 6 k-points) on 16 vCPUs (AMD EPYC).", "HSE06 single point (120 atoms, 2 k-points, cell with vacuum): 58 min on 32 vCPUs (Intel Xeon).", "Together these used 43 vCPU-hours.", "These runs were for 3 cuts of its faces together."]}}